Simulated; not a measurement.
{"material": "amorphous SiO₂/largely crystalline HfO₂ with an oxide layer of 50% Po and 50% Zr", "family": "dipole layers between amorphous silica and largely crystalline hafnia", "design": {"dopant": "Zr", "codopant": "Po", "share": 50}, "added_cations_1e14_per_cm2": {"Po": 3.63, "Zr": 3.63}, "method": "Learned potentials made this structure. NEP89 quenched the two films, and PET-MAD relaxed them, and then, with every mass set to 25 u, melted the middle of the stack at 5000 K, held it at 3200 K for 4.5 ps, cooled it to 1400 K in 9 ps and then to 100 K, and relaxed it. r²SCAN at 500 eV (PAW, Γ point, dipole correction) then relaxed it for up to 12 steps, towards 0.12 eV/Å. Atoms tagged 0 stayed where the potentials put them, and those tagged 2 moved as one body. The undoped stacks' and crystalline oxides' values were calculated beforehand in the DFT code, with the same PAW files. A threshold shift is the vacuum step of a blank, which is the same stack with a layer of HfO₂, less this stack's.", "check_against_measurements": "This method missed its check: for six elements, differences between mean shifts were 0.32 V off, where 0.25 was allowed and predicting no change gives 0.44. That supports a large change's direction, and not its size. The other quantities are unchecked. No measured shift was compared for Po. No measured shift was compared for Zr.", "limits": "There is no silicon channel, gate metal or fixed charge, and the layer was put at the interface by hand. The potentials have no explicit long-range electrostatics. PET-MAD's energies favour large dipoles more than r²SCAN's do, so it probably exaggerates differences between layers. The slab's free faces can set its gap. The melt's height is fixed by an assumed volume for each oxide, which the added thickness mostly repeats.", "note": "This is one small glass. Its step scatters from glass to glass by 0.6 to 1.2 V, depending on the layer, so only the mean of many is a prediction. A state's shares are as the DFT code divides it among the atoms, and another division would give other shares.", "zero_of_the_shifts": "The blank only adds HfO₂ to HfO₂, which should shift nothing, yet its vacuum step lies 0.26 ± 0.05 V from that of the stack with no layer, for an unknown cause. So the zero of these shifts is unsure by about that much, and those from the blank were mostly more negative than the measured ones.", "threshold_shift_of_all_cells_V": {"mean": -0.656, "standard_error": 0.065, "cells": 125, "mean_from_the_stack_with_no_layer": -0.385}, "r2SCAN": {"vacuum_step_hafnia_less_silica_eV": -1.323, "slab_gap_eV": 3.035, "highest_filled_state_shares": {"O": 0.95, "Si": 0.0, "Hf": 0.04, "Po": 0.01, "Zr": 0.01}, "lowest_empty_state_shares": {"O": 0.46, "Si": 0.01, "Hf": 0.02, "Po": 0.5, "Zr": 0.01}, "threshold_shift_V": -0.046, "largest_force_left_eV_per_angstrom": 0.056, "dopants": {"Po": {"effective_coordination_number": 3.41, "oxygen_bond_angstrom": 2.071, "share_of_its_oxygens_on_Si": 0.31, "share_of_its_oxygens_on_Hf": 0.75}, "Zr": {"effective_coordination_number": 5.3, "oxygen_bond_angstrom": 2.097, "share_of_its_oxygens_on_Si": 0.26, "share_of_its_oxygens_on_Hf": 0.74}}, "Si_O_Si_bridges": 42, "oxygens_on_one_Si": 12, "O_O_bonds": 0}, "structure_from_the_learned_potentials": {"cell_angstrom": [10.5, 10.5, 29.0], "elements": "O O Si O O O O Si Si O O Si O O O Si O O Si Si Si O O Si O O O Si O O Si Si O O O O O Si Si O O O Si Si O O Si O O Si O O O O O O O O O Si O Si Si O O O O Si Si O O Si Hf O O O Hf Hf O O O Hf O Hf O Hf Hf O O Hf Hf O O O O Hf O O O O Hf Hf O Hf Hf O O O O O O O O O Hf Hf Hf Hf O O O O O Hf O O Hf O O O O Hf O O O Hf Hf O O O Hf O O O Po O Zr O O O O O Po O O Zr O O Po O Po Zr O Zr O O O O", "tags": "100010111010110001101101111100110011101101010001000101011110010100001000112212121111212222222122211212122112112211121222122111111112122211221221111111111111111111111111", "positions_angstrom": [[2.826, 2.096, 12.419], [0.514, 7.755, 7.805], [7.578, 5.099, 5.843], [5.448, 2.96, 7.197], [1.841, 3.655, 10.594], [6.96, 9.418, 5.626], [7.808, 4.544, 10.136], [9.894, 3.013, 16.057], [3.002, 0.303, 9.406], [1.35, 4.02, 5.259], [0.229, 2.15, 11.986], [0.034, 3.964, 6.243], [1.75, 1.053, 10.155], [3.226, 8.054, 13.158], [3.249, 5.728, 5.489], [6.077, 6.374, 8.097], [7.47, 6.648, 5.269], [9.575, 6.305, 9.145], [1.68, 2.199, 11.276], [3.808, 7.034, 6.253], [7.847, 0.677, 12.224], [7.168, 2.363, 9.353], [5.039, 7.69, 5.424], [10.42, 1.382, 13.375], [10.188, 5.146, 11.292], [8.148, 6.909, 11.229], [8.062, 0.395, 10.618], [6.436, 3.629, 10.043], [6.71, 7.757, 7.53], [0.316, 5.029, 7.435], [7.846, 0.924, 9.078], [2.85, 1.18, 13.762], [4.504, 6.445, 7.627], [2.979, 3.756, 7.33], [7.72, 2.243, 12.671], [3.822, 10.078, 10.598], [9.809, 4.629, 16.044], [4.164, 3.02, 8.154], [8.88, 5.685, 10.448], [7.439, 9.453, 16.553], [4.05, 3.232, 5.006], [1.651, 6.018, 9.597], [5.555, 2.891, 5.591], [6.616, 3.413, 12.985], [9.461, 0.794, 8.437], [3.743, 1.508, 8.563], [9.966, 0.881, 6.908], [6.194, 8.82, 10.528], [0.534, 10.145, 6.595], [2.902, 4.169, 5.739], [2.411, 9.718, 8.334], [6.075, 6.364, 9.718], [6.595, 4.036, 5.079], [8.093, 3.919, 18.403], [0.008, 2.388, 6.631], [9.245, 0.278, 13.059], [5.838, 7.302, 12.433], [5.885, 3.558, 11.554], [10.062, 2.433, 14.525], [0.559, 6.25, 8.446], [9.084, 4.483, 5.677], [6.584, 7.331, 10.963], [1.488, 8.949, 7.249], [4.944, 3.858, 9.342], [8.576, 0.774, 6.097], [6.12, 1.372, 5.416], [6.996, 5.216, 7.378], [7.029, 0.372, 6.352], [1.274, 5.108, 10.911], [2.605, 8.134, 6.363], [6.599, 0.377, 7.976], [6.583, 7.89, 5.906], [6.896, 2.261, 18.165], [1.099, 7.166, 14.403], [6.512, 5.571, 23.986], [1.593, 0.323, 22.18], [1.582, 2.264, 18.63], [2.704, 9.07, 22.462], [5.49, 5.568, 20.05], [9.37, 3.821, 21.981], [0.646, 4.188, 19.204], [9.375, 3.698, 19.926], [8.052, 7.355, 18.354], [10.245, 6.602, 16.023], [4.07, 2.073, 23.95], [4.14, 0.253, 19.803], [0.118, 0.32, 23.567], [4.123, 0.324, 21.986], [9.319, 2.073, 23.941], [2.707, 2.073, 22.47], [7.954, 5.57, 22.458], [9.317, 5.576, 23.937], [6.514, 9.066, 23.986], [8.159, 2.091, 20.362], [1.261, 2.071, 23.994], [5.369, 0.317, 23.571], [4.121, 3.82, 21.986], [8.184, 9.013, 20.303], [5.467, 9.117, 20.194], [6.84, 3.818, 22.179], [4.262, 7.38, 19.87], [5.367, 7.318, 23.564], [0.194, 9.014, 19.751], [5.368, 3.819, 23.572], [7.956, 2.07, 22.463], [8.474, 5.58, 20.323], [2.95, 5.563, 20.244], [1.59, 3.821, 22.18], [5.521, 7.348, 18.253], [2.936, 9.114, 20.34], [9.368, 7.32, 21.975], [6.84, 0.319, 22.176], [1.288, 0.559, 13.825], [2.718, 7.463, 18.486], [4.376, 3.777, 19.808], [0.115, 3.821, 23.569], [3.26, 7.127, 15.165], [2.704, 5.572, 22.464], [1.26, 5.573, 23.988], [9.372, 0.324, 21.979], [1.985, 6.033, 16.365], [4.118, 7.318, 21.98], [6.513, 2.067, 23.99], [9.315, 0.314, 19.825], [5.42, 1.922, 19.631], [0.111, 1.883, 19.933], [6.768, 8.996, 18.62], [5.588, 3.941, 18.153], [10.249, 0.188, 17.944], [5.772, 1.908, 16.524], [2.966, 2.113, 20.332], [0.115, 7.32, 23.561], [8.613, 7.064, 15.032], [1.587, 7.321, 22.169], [4.07, 9.069, 23.936], [7.954, 9.07, 22.456], [6.77, 5.639, 18.384], [3.008, 3.751, 18.229], [6.838, 7.32, 22.169], [1.262, 9.068, 23.986], [9.432, 7.375, 19.79], [9.319, 9.071, 23.931], [4.068, 5.573, 23.941], [0.092, 6.607, 18.251], [4.824, 10.0, 15.874], [3.036, 8.991, 16.203], [6.691, 6.414, 14.638], [2.488, 0.402, 18.408], [4.486, 5.663, 14.746], [7.197, 4.8, 13.543], [3.15, 1.978, 15.156], [5.232, 8.076, 15.147], [9.238, 10.306, 16.194], [6.651, 5.543, 16.379], [0.713, 2.581, 16.887], [5.0, 9.303, 12.094], [7.658, 0.39, 18.641], [6.586, 10.344, 12.77], [1.373, 7.772, 12.536], [2.014, 5.87, 12.141], [4.604, 3.43, 15.738], [1.895, 5.562, 18.375], [3.933, 0.007, 13.599], [1.511, 9.115, 18.191], [8.635, 2.063, 16.629], [5.05, 10.071, 17.964], [5.478, 2.847, 14.005], [0.133, 8.619, 16.6]]}, "structure_after_r2SCAN": {"cell_angstrom": [10.5, 10.5, 29.0], "elements": "O O Si O O O O Si Si O O Si O O O Si O O Si Si Si O O Si O O O Si O O Si Si O O O O O Si Si O O O Si Si O O Si O O Si O O O O O O O O O Si O Si Si O O O O Si Si O O Si Hf O O O Hf Hf O O O Hf O Hf O Hf Hf O O Hf Hf O O O O Hf O O O O Hf Hf O Hf Hf O O O O O O O O O Hf Hf Hf Hf O O O O O Hf O O Hf O O O O Hf O O O Hf Hf O O O Hf O O O Po O Zr O O O O O Po O O Zr O O Po O Po Zr O Zr O O O O", "tags": "100010111010110001101101111100110011101101010001000101011110010100001000112212121111212222222122211212122112112211121222122111111112122211221221111111111111111111111111", "positions_angstrom": [[2.826, 2.065, 12.393], [0.514, 7.755, 7.805], [7.578, 5.099, 5.843], [5.448, 2.96, 7.197], [1.851, 3.579, 10.509], [6.96, 9.418, 5.626], [7.783, 4.518, 10.173], [9.845, 2.792, 15.957], [3.034, 0.282, 9.392], [1.35, 4.02, 5.259], [0.233, 2.079, 11.926], [0.034, 3.964, 6.243], [1.766, 0.976, 10.15], [3.235, 7.921, 13.069], [3.249, 5.728, 5.489], [6.077, 6.374, 8.097], [7.47, 6.648, 5.269], [9.574, 6.283, 9.147], [1.691, 2.145, 11.237], [3.808, 7.034, 6.253], [7.864, 0.538, 12.17], [7.229, 2.359, 9.296], [5.039, 7.69, 5.424], [10.431, 1.222, 13.261], [10.208, 5.061, 11.248], [8.187, 6.865, 11.238], [8.021, 0.307, 10.559], [6.445, 3.566, 10.026], [6.71, 7.757, 7.53], [0.316, 5.029, 7.435], [7.852, 0.898, 9.05], [2.853, 1.076, 13.688], [4.504, 6.445, 7.627], [2.979, 3.756, 7.33], [7.789, 2.101, 12.624], [3.871, 10.036, 10.553], [9.73, 4.404, 15.919], [4.164, 3.02, 8.154], [8.891, 5.631, 10.445], [7.464, 9.198, 16.399], [4.05, 3.232, 5.006], [1.655, 6.0, 9.587], [5.555, 2.891, 5.591], [6.66, 3.246, 12.93], [9.461, 0.794, 8.437], [3.743, 1.508, 8.563], [9.966, 0.881, 6.908], [6.232, 8.748, 10.51], [0.534, 10.145, 6.595], [2.902, 4.169, 5.739], [2.411, 9.718, 8.334], [6.094, 6.326, 9.71], [6.595, 4.036, 5.079], [8.116, 3.663, 18.243], [0.008, 2.388, 6.631], [9.294, 0.092, 12.914], [5.862, 7.216, 12.414], [5.889, 3.337, 11.516], [10.028, 2.209, 14.438], [0.559, 6.25, 8.446], [9.084, 4.483, 5.677], [6.622, 7.263, 10.959], [1.488, 8.949, 7.249], [4.956, 3.846, 9.338], [8.576, 0.774, 6.097], [6.12, 1.372, 5.416], [6.996, 5.216, 7.378], [7.029, 0.372, 6.352], [1.291, 5.026, 10.859], [2.605, 8.134, 6.363], [6.599, 0.377, 7.976], [6.583, 7.89, 5.906], [6.945, 1.98, 18.055], [1.048, 7.032, 14.287], [6.504, 5.295, 23.81], [1.586, 0.047, 22.004], [1.574, 1.992, 18.478], [2.696, 8.794, 22.286], [5.495, 5.288, 19.893], [9.362, 3.545, 21.805], [0.684, 3.913, 19.089], [9.393, 3.432, 19.768], [8.081, 7.076, 18.162], [10.212, 6.367, 15.907], [4.062, 1.797, 23.774], [4.158, -0.015, 19.646], [0.11, 0.044, 23.391], [4.116, 0.048, 21.81], [9.311, 1.797, 23.765], [2.699, 1.797, 22.295], [7.946, 5.294, 22.282], [9.309, 5.3, 23.761], [6.506, 8.79, 23.81], [8.153, 1.83, 20.159], [1.253, 1.795, 23.818], [5.361, 0.041, 23.395], [4.113, 3.544, 21.811], [8.178, 8.723, 20.125], [5.468, 8.841, 20.026], [6.832, 3.542, 22.003], [4.274, 7.1, 19.702], [5.36, 7.042, 23.388], [0.179, 8.744, 19.569], [5.36, 3.543, 23.396], [7.948, 1.794, 22.288], [8.457, 5.312, 20.145], [2.948, 5.29, 20.061], [1.583, 3.545, 22.004], [5.544, 7.065, 18.102], [2.911, 8.844, 20.126], [9.36, 7.044, 21.799], [6.832, 0.043, 22.0], [1.31, 0.417, 13.69], [2.759, 7.174, 18.284], [4.367, 3.5, 19.65], [0.108, 3.545, 23.393], [3.238, 6.91, 15.05], [2.696, 5.296, 22.288], [1.252, 5.297, 23.812], [9.364, 0.048, 21.803], [1.947, 5.783, 16.189], [4.11, 7.042, 21.804], [6.505, 1.791, 23.814], [9.344, 0.028, 19.661], [5.419, 1.647, 19.49], [0.111, 1.618, 19.789], [6.784, 8.708, 18.444], [5.604, 3.666, 18.006], [10.308, -0.013, 17.789], [5.735, 1.623, 16.469], [2.96, 1.854, 20.157], [0.108, 7.044, 23.385], [8.588, 6.869, 14.919], [1.579, 7.045, 21.993], [4.063, 8.793, 23.76], [7.946, 8.794, 22.28], [6.791, 5.362, 18.247], [3.03, 3.472, 18.033], [6.83, 7.044, 21.993], [1.254, 8.792, 23.81], [9.431, 7.1, 19.631], [9.312, 8.795, 23.756], [4.061, 5.297, 23.766], [0.098, 6.311, 18.111], [4.74, 9.806, 15.773], [2.952, 8.806, 16.084], [6.676, 6.242, 14.545], [2.519, 0.153, 18.232], [4.452, 5.465, 14.65], [7.212, 4.673, 13.407], [3.181, 1.821, 15.095], [5.203, 7.888, 15.121], [9.252, 10.048, 16.088], [6.61, 5.242, 16.229], [0.683, 2.395, 16.764], [5.009, 9.217, 12.046], [7.698, 0.094, 18.476], [6.612, 10.22, 12.762], [1.394, 7.641, 12.462], [2.03, 5.761, 12.102], [4.684, 3.237, 15.711], [1.896, 5.278, 18.2], [3.928, -0.101, 13.492], [1.569, 8.859, 18.062], [8.611, 1.809, 16.511], [5.05, 9.785, 17.808], [5.597, 2.673, 14.008], [0.075, 8.367, 16.508]]}, "run_times": ["melt and quench of 2 cells with the learned potential PET-MAD, 64 runs (168 atoms): 2,238 to 5,325 s each on 4 vCPUs (AMD EPYC, Intel Xeon).", "r²SCAN relaxation, 127 runs (168 atoms): 553 to 5,381 s each on 16 vCPUs (AMD EPYC, Intel Xeon).", "HSE06 single point, 4 runs (168 atoms): 785 to 1,457 s each on 16 vCPUs (AMD EPYC, Intel Xeon)."]}